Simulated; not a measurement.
{"formula": "Y2Co2AlSn3", "space_group": "Cm", "property": "magnetic ground state among collinear orders", "method": {"name": "r²SCAN", "program": "dft", "known_error": "On metals of V to Ni other than oxides and halides in our tests, it told rightly whether a magnet has a net moment or is an antiferromagnet in 82 of 96, made strong magnets' net moments 14% too large on average, and gave moments to 13 of 22 that have no magnetic order. Its competing phases and elements may have used any of our builds. Put on one zero, their energies agreed within 0.13 meV per atom in nine of ten, but about one magnetic run in fifty ended in another state."}, "notes": ["The values leave out spin–orbit coupling.", "r²SCAN puts the magnetic metals Cr, Fe and Co too low in energy beside many of their compounds, so one that has been made can seem unstable, most of all where that element is among its competing phases."], "values": {"magnetic_order": "none", "kind_of_order_is_decided_in_this_method": true, "net_moment_μB_per_formula_unit": 0.0}, "structure": {"cell": {"a": 10.523, "b": 4.186, "c": 7.115, "beta": 89.89}, "sites": [["Y", "2a", 0, 0, 0], ["Y", "2a", 0.1317, 0, 0.516], ["Co", "2a", 0.268, 0, 0.996], ["Co", "2a", 0.8456, 0, 0.5024], ["Al", "2a", 0.7239, 0, 0.8063], ["Sn", "2a", 0.4158, 0, 0.2986], ["Sn", "2a", 0.4155, 0, 0.7074], ["Sn", "2a", 0.7046, 0, 0.1969]], "relaxed_in": "r²SCAN", "starting_structure": "a calculated one from the Open Quantum Materials Database"}, "ground_state": {"method": "r²SCAN", "program": "dft", "energy_above_hull_meV_per_atom": 135}, "notes_on_the_results": {"notes": ["No lower state came from starting with parallel or opposed spins."]}}